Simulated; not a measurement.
{"step": "a step that breaks In28–O207, In34–O192 and In36–O134 and forms In28–O134, In36–O192, In36–Cl246 and Zn59–O131, which the search gave in place of In–O + HCl → In–Cl + H–O", "site": "one of the stack's own In–O bonds", "place": "0.4 Å into the amorphous SiO₂ from interface 1, amorphous InGaZnO₄ under amorphous SiO₂", "stack": "amorphous SiO₂ on amorphous InGaZnO₄ (model 2)", "model": "The clean cell has 245 atoms and is 11.0 × 11.0 Å in the plane. It repeats 14 Å of amorphous InGaZnO₄ and 13 Å of amorphous SiO₂, with no vacuum. The periodic stack has 14 Å of amorphous InGaZnO₄ and 13 Å of amorphous SiO₂, with two abrupt interfaces and no hydrogen. Both glasses were melted and quenched together, with walls to keep their cations from mixing, on the learned potential NEP89, and then annealed on the learned potential PET-MAD, while a restraint kept the layers from polarising along the normal. This one was chosen from 8 that r²SCAN relaxed, by their energies, gaps, built-in fields and odd coordinations. r²SCAN aged it by keeping whichever of 280 local disturbances lowered it, and relaxed its atoms and its period at a fixed area. It is one model of many possible local structures.", "method": "Plane-wave PAW DFT in our DFT code, with waves that fade out about a cutoff of 510 eV and end at 561, the one k-point (¼, ¼, ¼) and 0.01 eV of Gaussian smearing. A model of springs sketched routes for this step, with its possible partners and the sides from which they meet. PET-MAD and another learned potential followed those, and proposed 2 routes. The meta-GGA r²SCAN took a single point at each one's top, and relaxed the ends of each, with all atoms free in a fixed lattice. It ran a climbing-image nudged elastic band of five inner images on 1 of them. The screened hybrid HSE06 then relaxed that route's ends and band again. The values in the double range-separated hybrid HISS are single points on HSE06's structures. The values in r²SCAN+rVV10 and the GGA RPBE are single points on r²SCAN's structures. The periodic images of each stage's fitted dipole are removed by this study's own model of layered dielectrics. Every functional's start, top and end were solved with a search for lower electronic states. This is one step at one site of one model, and another mechanism can be lower. The energies have no vibrations, tunnelling or temperature.", "known_errors": "Against 10 measured activation energies of H₂'s reaction with dangling bonds and of the H's loss, with zero-point terms, HSE06 was 0.35 eV off on average (16% of their size). That missed our marks, but beat predicting no change between like cases. The others' mean misses were: HISS 0.36 eV (17%), r²SCAN 0.39 eV (18%). At the Si and Ge of a channel, its barriers counted from H₂ in the gas were on average 0.33 eV too low (21%), and its energies to free an H atom 0.48 eV too high (18%). Some of the measured barriers count from H₂ dissolved in the oxide, which could move that first error by 0.1 eV (6%) either way. Those are all in Si, SiGe, SiC or SiO₂, and no other material's, passivant's or step's energy was checked. In 162 cases drawn at random, a wider search from another seed found a top over 0.1 eV lower in r²SCAN for 11, by up to 1.05 eV (65% of its barrier). In 124 cases, VASP's r²SCAN barrier on the same structures differed by 0.01 eV on average (0.9%).", "notes": ["The path was begun for the named step, so a more direct one between these ends can be much lower.", "In HSE06 and r²SCAN the step between the relaxed ends differs from its name, as Cl246–H247 is bonded at both ends and O87–H247 is parted at both ends.", "In HSE06 and r²SCAN no part of the molecule ends on the bond's own O87.", "In HSE06 and r²SCAN the program warned that an end may lie above its minimum, which would make the barrier from it too low.", "In HSE06 and r²SCAN an atom over 5 Å away moves by over 0.4 Å between the ends, so the energies may include a change in the stack itself.", "In HSE06 the path passes a well of at least 0.26 eV, so it is more than one step, and only one of its tops was climbed.", "In HSE06 the path dips at least 0.26 eV under its end on that side of the top, so the barrier from that dip is higher.", "The two paths differ in whether In36–O87 changes, so some of the functionals' spread may come from that."], "conventions": "The reaction energy is the end's less the start's. Each is this route's own local minimum, with the reactants or the products side by side, and their lowest form can lie well under it. Atoms keep their numbers in the clean stack, but for added ones and the site's own H, which follow those, and z runs across the layers. Each near atom is given in one periodic image, so a bond may cross the cell's edge. An IAO charge is an atom's charge in our DFT code's intrinsic atomic orbitals.", "bonds_in_HSE06": {"broken": ["In28–O207", "In34–O192", "In36–O134"], "formed": ["In28–O134", "In36–O192", "In36–Cl246", "Zn59–O131"]}, "barrier_eV": {"HSE06": 0.6, "HISS": 0.73, "r²SCAN": 0.58, "r²SCAN+rVV10": 0.57, "RPBE": 0.5}, "reverse_barrier_eV": {"HSE06": 0.57, "HISS": 0.59, "r²SCAN": 0.56, "r²SCAN+rVV10": 0.52, "RPBE": 0.64}, "reaction_energy_eV": {"HSE06": 0.03, "HISS": 0.14, "r²SCAN": 0.03, "r²SCAN+rVV10": 0.05, "RPBE": -0.14}, "eV over the neutral site alone and HCl in the gas": {"start": {"HSE06": 1.08, "HISS": 0.9, "r²SCAN": 0.79, "r²SCAN+rVV10": 0.46, "RPBE": 1.96}, "top": {"HSE06": 1.67, "HISS": 1.63, "r²SCAN": 1.37, "r²SCAN+rVV10": 1.03, "RPBE": 2.46}, "end": {"HSE06": 1.1, "HISS": 1.04, "r²SCAN": 0.82, "r²SCAN+rVV10": 0.51, "RPBE": 1.82}}, "agreement_of_the_functionals": {"spread_of_the_barrier": "0.23 eV, or 38% of HSE06's barrier", "all_give_the_reaction_energy_one_sign": false}, "paths": {"HSE06": {"distance_along_it_angstrom": [0.0, 1.66, 3.59, 5.41, 7.54, 9.41, 11.06], "uncorrected_energy_eV": [0.0, -0.01, 0.3, 0.6, 0.27, -0.24, 0.03], "lengths_angstrom": {"In28–O134": [3.59, 3.53, 3.2, 2.42, 2.03, 2.0, 2.0], "In28–O207": [2.22, 2.22, 2.25, 2.41, 3.32, 3.63, 3.61], "In34–O192": [2.36, 2.39, 3.04, 3.28, 3.44, 3.6, 3.9], "In36–O87": [2.5, 2.48, 2.73, 3.03, 3.03, 3.47, 3.77], "In36–O134": [1.99, 2.0, 2.01, 2.12, 2.98, 3.37, 3.36], "In36–O192": [3.06, 3.01, 2.37, 2.24, 2.16, 2.15, 2.04], "In36–Cl246": [4.13, 4.12, 3.96, 3.51, 2.69, 2.43, 2.65], "Zn59–O131": [2.66, 2.61, 2.35, 2.24, 2.22, 2.25, 2.23], "O87–H247": [3.13, 4.61, 3.96, 2.87, 2.21, 2.36, 2.6], "Cl246–H247": [1.29, 1.28, 1.28, 1.28, 1.31, 1.79, 1.32]}}, "r²SCAN": {"distance_along_it_angstrom": [0.0, 1.66, 3.45, 5.15, 6.96, 7.4, 8.69], "uncorrected_energy_eV": [0.0, 0.31, 0.58, 0.43, 0.09, 0.08, 0.03], "lengths_angstrom": {"In28–O134": [3.59, 3.2, 2.37, 2.07, 2.01, 2.01, 2.01], "In28–O207": [2.23, 2.25, 2.47, 3.22, 3.54, 3.53, 3.61], "In34–O192": [2.38, 2.88, 3.21, 3.47, 3.66, 3.65, 3.87], "In36–O87": [2.48, 2.62, 2.98, 3.16, 3.46, 3.46, 3.74], "In36–O134": [2.0, 2.0, 2.13, 2.6, 3.34, 3.29, 3.36], "In36–O192": [3.04, 2.51, 2.28, 2.17, 2.12, 2.14, 2.06], "In36–Cl246": [4.09, 4.0, 3.58, 2.86, 2.58, 2.51, 2.64], "Zn59–O131": [2.49, 2.28, 2.19, 2.15, 2.2, 2.19, 2.18], "O87–H247": [3.13, 3.0, 2.59, 2.13, 1.74, 1.43, 2.58]}}}, "rates": {"about": "Estimates as (kT/h) exp(−barrier/kT), with any zero-point term above, and with no entropy or tunnelling. They are for atoms that already lie as at that end, so the supply of a reactant isn't in them. A barrier under 0.15 eV has none, nor has a path with no top between its ends, or an end that is held or that lies over a dip. The isotope ratio is from the harmonic partition functions of the modes above. An error of 0.1 eV is a factor of 18 at 125 °C, and of 6 at 400 °C.", "forward at 125 °C": {"log10_per_second": {"HSE06": 5.3, "HISS": 3.7, "r²SCAN": 5.6, "r²SCAN+rVV10": 5.7, "RPBE": 6.6}, "spread_in_decades": 2.9}, "forward at 400 °C": {"log10_per_second": {"HSE06": 8.7, "HISS": 7.7, "r²SCAN": 8.8, "r²SCAN+rVV10": 8.9, "RPBE": 9.4}, "spread_in_decades": 1.7}, "reverse at 125 °C": {"log10_per_second": {"r²SCAN": 5.8, "r²SCAN+rVV10": 6.3, "RPBE": 4.8}, "spread_in_decades": 1.5}, "reverse at 400 °C": {"log10_per_second": {"r²SCAN": 9.0, "r²SCAN+rVV10": 9.3, "RPBE": 8.4}, "spread_in_decades": 0.9}}, "electrons_in_HSE06": {"gap of amorphous InGaZnO₄, eV": 2.62, "start": {"iao_charges": {"Cl246": -0.17, "H247": 0.24, "In36": 1.33, "O87": -0.88}, "localised orbitals over the valence edge of amorphous InGaZnO₄": [{"eV": -0.5, "spin": "both", "filling": 1.0, "largest_shares": {"Cl246": 0.24, "O100": 0.07, "O134": 0.04, "O204": 0.04}}]}, "top": {"iao_charges": {"Cl246": -0.12, "H247": 0.22, "In36": 1.31, "O87": -0.92}}, "end": {"iao_charges": {"Cl246": -0.05, "H247": 0.26, "In36": 1.25, "O87": -0.91}}}, "ends_in_HSE06": {"start": [{"atom": "Cl246", "bonds_angstrom": {"H247": 1.287}}, {"atom": "H247", "bonds_angstrom": {"Cl246": 1.287}}, {"atom": "In36", "bonds_angstrom": {"O134": 1.991, "O221": 2.048, "O233": 2.124, "O120": 2.137}, "bond_angles_degrees": [80.8, 98.3, 99.9, 103.3, 109.1, 147.3]}, {"atom": "O87", "bonds_angstrom": {"Si158": 1.631, "Si149": 1.64}, "bond_angles_degrees": [127.3]}], "end": [{"atom": "Cl246", "bonds_angstrom": {"H247": 1.322, "In36": 2.652}, "bond_angles_degrees": [109.4]}, {"atom": "H247", "bonds_angstrom": {"Cl246": 1.322}}, {"atom": "In36", "bonds_angstrom": {"O120": 2.031, "O192": 2.042, "O221": 2.086, "O233": 2.121, "Cl246": 2.652}}, {"atom": "O87", "bonds_angstrom": {"Si158": 1.596, "Si149": 1.612}, "bond_angles_degrees": [131.0]}]}, "near_atoms_in_HSE06_angstrom": {"start": {"H247": [0.41, 0.38, -0.22], "Cl246": [0.6, 1.6, 0.16], "O104": [-0.9, -0.87, -1.01], "O140": [1.84, -1.01, 1.07], "Si156": [-2.16, 0.15, -1.02], "O102": [-2.25, 0.68, 0.49], "O87": [1.02, -1.71, -2.47], "O177": [-1.86, 1.35, -2.05], "Si172": [0.91, -1.72, 2.21], "Si149": [-0.62, -1.73, -2.35], "Si143": [3.15, -0.05, 1.43], "O116": [2.66, 1.35, 2.01], "O204": [-0.44, 3.49, -1.83], "O134": [2.58, 0.54, -1.75], "O193": [4.17, 0.15, 0.21], "Si164": [-0.82, 4.17, -0.4], "O90": [-1.12, -0.98, -3.65], "O205": [-1.27, -3.17, -2.15], "O233": [0.23, 1.76, -3.81], "In36": [1.83, 0.38, -3.59], "Si158": [1.99, -2.92, -2.99], "O95": [0.35, 4.44, 0.7], "O128": [2.28, -3.87, -1.72], "O192": [3.3, -2.3, -3.66], "O99": [1.15, -3.69, -4.18], "O207": [4.69, 2.24, -1.28], "O221": [1.8, -0.66, -5.35], "O120": [3.48, 1.66, -4.01], "In28": [4.34, 3.32, -3.19], "O131": [1.93, 2.03, -6.56], "In34": [5.24, -3.14, -4.7], "Zn59": [0.82, 2.78, -8.87]}, "top, those over 0.1 Å from the start": {"H247": [0.0, 0.0, 0.0], "Cl246": [0.75, 0.91, -0.49], "O104": [-1.45, -1.21, -0.77], "O140": [1.79, -1.21, 1.01], "Si156": [-2.4, 0.08, -1.0], "O102": [-2.51, 0.62, 0.51], "O87": [0.63, -1.77, -2.17], "O177": [-1.77, 1.15, -2.04], "Si172": [0.91, -1.85, 2.21], "Si149": [-0.96, -2.04, -2.06], "Si143": [3.01, -0.12, 1.26], "O116": [2.45, 1.27, 1.83], "O204": [-0.25, 3.27, -1.8], "O134": [2.87, 1.49, -2.03], "O193": [3.93, 0.07, -0.04], "Si164": [-0.64, 3.96, -0.38], "O90": [-1.68, -1.51, -3.35], "O205": [-1.18, -3.6, -1.76], "O233": [0.3, 1.64, -3.86], "In36": [2.13, 0.39, -3.68], "Si158": [1.69, -2.73, -2.89], "O95": [0.53, 4.62, 0.55], "O128": [2.21, -3.8, -1.8], "O192": [2.81, -1.74, -3.48], "O99": [1.05, -3.54, -4.17], "O207": [5.16, 2.18, -1.26], "O221": [1.75, -0.54, -5.49], "O120": [3.62, 1.69, -4.39], "In28": [4.11, 3.23, -3.16], "O131": [1.92, 2.19, -6.81], "In34": [5.43, -3.14, -4.88], "Zn59": [0.92, 2.78, -8.73]}, "end, those over 0.1 Å from the start": {"H247": [1.05, -0.38, -0.52], "Cl246": [1.0, 0.77, -1.18], "O104": [-1.36, -0.96, -0.75], "O140": [1.65, -1.12, 0.88], "Si156": [-2.45, 0.21, -0.95], "O102": [-2.62, 0.9, 0.5], "O87": [0.33, -2.59, -1.7], "O177": [-1.95, 1.3, -2.03], "Si172": [0.84, -1.84, 2.1], "Si149": [-1.16, -2.03, -1.94], "Si143": [2.98, -0.14, 1.17], "O116": [2.41, 1.25, 1.74], "O204": [-0.27, 3.28, -1.85], "O134": [3.57, 2.07, -1.63], "O193": [3.78, -0.08, -0.2], "Si164": [-0.46, 4.11, -0.45], "O90": [-1.22, -1.36, -3.4], "O205": [-2.19, -3.25, -1.75], "O233": [-0.03, 1.67, -3.99], "In36": [1.59, 0.33, -3.73], "Si158": [1.54, -2.83, -2.71], "O95": [0.76, 4.56, 0.52], "O128": [2.63, -3.59, -1.84], "O192": [2.28, -1.54, -3.28], "O99": [1.05, -3.67, -4.06], "O207": [5.89, 1.52, -0.71], "O221": [1.65, -0.63, -5.58], "O120": [2.97, 1.74, -4.23], "In28": [3.93, 3.28, -3.18], "O131": [1.83, 2.12, -6.86], "In34": [5.42, -3.17, -4.9], "Zn59": [0.89, 2.78, -8.77]}}, "other_routes_in_r²SCAN": ["Its end relaxed to the start's bonds, or most of the way."], "run_times": ["r²SCAN relaxation in our DFT code (245 atoms): 64 s on 16 vCPUs (AMD EPYC).", "r²SCAN single point with a search for lower states in our DFT code, 4 runs (245 to 247 atoms): 119 to 160 s each on 16 vCPUs (AMD EPYC).", "sketches of the reaction's routes from a model of springs: 5 s on 2 vCPUs (AMD EPYC).", "searches for saddles and their ends with a learned potential, and not DFT (247 atoms): 23 s on one shared H100.", "r²SCAN single point in our DFT code, 2 runs (247 atoms): 52 to 89 s each on 16 vCPUs (AMD EPYC, Intel Xeon).", "r²SCAN relaxation of a reaction's end in our DFT code, 4 runs (247 atoms): 96 to 306 s each on 16 vCPUs (AMD EPYC, Intel Xeon).", "search of the reaction's routes with the learned potential PET-MAD (247 atoms): 656 s on 16 vCPUs (Intel Xeon).", "r²SCAN elastic band in our DFT code (247 atoms): 1,650 s on 16 vCPUs (Intel Xeon).", "HSE06 relaxation in our DFT code (245 atoms): 499 s on 16 vCPUs (AMD EPYC).", "HSE06 single point with a search for lower states in our DFT code, 4 runs (245 to 247 atoms): 35 to 39 s each on one H200.", "HSE06 relaxation of a reaction's end in our DFT code, 2 runs (247 atoms): 19 to 21 s each on one H200.", "HSE06 elastic band in our DFT code (247 atoms): 118 s on one H200.", "HISS single point with a search for lower states in our DFT code, 4 runs (245 to 247 atoms): 53 to 69 s each on one H200.", "RPBE single point with a search for lower states in our DFT code, 4 runs (245 to 247 atoms): 84 to 150 s each on 16 vCPUs (AMD EPYC, Intel Xeon).", "r²SCAN+rVV10 single point with a search for lower states in our DFT code, 4 runs (245 to 247 atoms): 107 to 190 s each on 16 vCPUs (AMD EPYC, Intel Xeon)."]}